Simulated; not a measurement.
{"formula": "K2CuIn3Se6", "space_group": "C2/c", "property": "relaxed structure and ground state", "method": {"name": "PBE+D3", "program": "dft", "in_general": "The crystal is relaxed with density functional theory in a plane-wave PAW code, using PBE+D3, with spin. That is PBE, a GGA functional, with the D3(BJ) correction for dispersion forces. DFT starts from a learned potential's guess (PET-MAD or PET-OMat) where that lies near the starting structure, and from the starting structure too where the guess goes far. A few collinear magnetic orders are tried wherever a moment survives, and the relaxation keeps the starting symmetry unless such an order lowers it. All this is at 0 K, for perfectly ordered crystals, without zero-point energy, spin–orbit coupling or a Hubbard U."}, "values": {"volume_Å3_per_atom": 28.94, "density_g_per_cm3": 4.59, "formation_energy_eV_per_atom": -0.728, "band_gap_eV": 0.76, "least_direct_gap_eV": 0.76, "magnetic_order": "none"}, "structure": {"cell": {"a": 11.459, "b": 11.466, "c": 21.348, "beta": 97.94}, "sites": [["K", "8f", 0.0653, 0.1715, 0.0825], ["K", "8f", 0.1509, 0.4547, 0.4177], ["Cu", "8f", 0.2499, 0.1865, 0.7501], ["In", "4e", 0, 0.0623, 0.25], ["In", "4e", 0, 0.5645, 0.25], ["In", "8f", 0.0351, 0.1865, 0.8851], ["In", "8f", 0.2151, 0.4362, 0.6142], ["Se", "8f", 0.0557, 0.3253, 0.5381], ["Se", "8f", 0.1029, 0.4199, 0.179], ["Se", "8f", 0.1266, 0.0583, 0.68], ["Se", "8f", 0.1392, 0.2073, 0.321], ["Se", "8f", 0.1628, 0.3151, 0.82], ["Se", "8f", 0.1649, 0.0474, 0.9619]], "relaxed_in": "PBE+D3", "starting_structure": "a measured one from the Crystallography Open Database", "before_relaxation": {"space_group": "C2/c", "cell": {"a": 11.445, "b": 11.495, "c": 21.263, "beta": 97.68}, "sites": [["K", "8f", 0.0791, 0.1844, 0.0826], ["K", "8f", 0.1632, 0.4406, 0.4174], ["Cu", "8f", 0.2488, 0.1874, 0.75], ["In", "4e", 0, 0.061, 0.25], ["In", "4e", 0, 0.5635, 0.25], ["In", "8f", 0.0342, 0.1876, 0.8851], ["In", "8f", 0.2164, 0.4371, 0.6147], ["Se", "8f", 0.0756, 0.309, 0.5404], ["Se", "8f", 0.1019, 0.4243, 0.1793], ["Se", "8f", 0.1211, 0.058, 0.6795], ["Se", "8f", 0.137, 0.2011, 0.3208], ["Se", "8f", 0.1568, 0.3178, 0.8204], ["Se", "8f", 0.1812, 0.0665, 0.9599]]}}, "measured": ["Measured at an unlisted temperature: a = 11.445 Å, b = 11.495 Å, c = 21.263 Å and β = 97.68° (Ma et al., Inorganic Chemistry, 2003; COD 4313155). The relaxed volume is 0.2% larger. In the measured cell, the relaxed fractional coordinates put every atom within 0.30 Å of its measured place. One K atom's nearest Cu in the measured crystal lies at 4.10 Å, and in the relaxed one those two lie 4.23 Å apart. Either the calculation or the measurement may be at fault, since published coordinates are often much less sure than the cell."], "notes_on_the_results": {"notes": ["Relaxed K₂CuIn₃Se₆: space group C2/c, 48 atoms in the primitive cell, 28.94 Å³ per atom, 4.59 g/cm³", "Neighbours: K1 and K2 have 7 Se at 3.27 to 3.67 Å. Cu has 4 Se (2 at 2.41 and 2 at 2.43 Å) [CuSe₄ tetrahedron, angles 103 to 120°]. In1, In2, In3 and In4 have 4 Se at 2.60 to 2.63 Å [InSe₄ tetrahedron, angles 102 to 116°]. Se1 and Se6 have 2 In at 2.60 Å (102° apart) and 3 K at 3.27 to 3.67 Å. Se2, Se3, Se4 and Se5 have 1 Cu at 2.41 to 2.43 Å, 2 In at 2.60 to 2.63 Å and 2 K at 3.35 to 3.51 Å. The shortest K–In distance is 3.96 Å.", "Formation energy: −0.728 eV per atom, from bcc K (space group Im-3m), fcc Cu (space group Fm-3m), fcc In (space group Fm-3m, not its usual form) and trigonal Se (space group P3_121).", "Magnetism: no moments survive from a start with parallel spins.", "Band gap (PBE+D3): 0.76 eV, direct, at Γ."]}, "run_times": {"this_calculation": ["The learned potential PET-MAD, first guess at the structure, which DFT may not use (48 atoms): 8 s on 4 vCPUs (AMD EPYC).", "PBE+D3 single point, 3 runs (48 atoms): from 28 s (9 k-points, spin-polarised) to 40 s (64 k-points) on 16 vCPUs, summing to 1.7 min.", "PBE+D3 relaxation (48 atoms, 16 k-points, 7 steps): 40 s on 16 vCPUs (AMD EPYC).", "PBE+D3 single point with band energies, 2 runs (48 atoms, 18 k-points): 32 s (bands at 5 k-points) and 64 s (bands at 51 k-points) on 16 vCPUs.", "s-dftd3, D3 dispersion energies at several volumes (48 atoms): 1 s on 4 vCPUs (AMD EPYC).", "Together these used 64 vCPU-minutes."]}}